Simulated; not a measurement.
{"material": "amorphous B₆₇Si₂₃La₁₀ oxide", "family": "silicate glasses and oxynitrides", "design": {"base": "B", "second": "Si", "second_percent": 23, "third": "La", "third_percent": 10, "fourth": null, "fourth_percent": 0, "nitrogen": 0}, "nominal_atomic_percent": {"B": 25.62, "La": 3.82, "O": 61.76, "Si": 8.8}, "method": "One cell of this glass, which learned potentials quenched from the melt and DFT then relaxed. One cell's values scatter about the glass's. Springs kept the hot anions from pairing. So fast a quench leaves more disorder than a real glass has, and the composition may really crystallise or unmix. VASP then calculated the cells in r²SCAN+rVV10 at one k-point, without spin. A cell counts as relaxed if no force is over 0.15 eV/Å. A learned potential proposes how the ions follow a strain or a field, and directions in which it slides are pinned. That can leave one cell's modulus a fifth too high. The moduli are Voigt's averages, an upper bound. Neighbours are counted within 1.32 times the cation's usual distance to its three nearest anions, and their means are over the cations. The mean bond length averages each kind of bond's median. The formation energy is from the elements' crystals and molecules, whose runs had their own cutoff and k-meshes, with no correction. The electrons' responses are plain r²SCAN's. The spectrum is of independent electrons on a finer mesh, with the empty bands raised by HSE06's shift. Tauc's line is fitted where α is 30,000 to 200,000 per cm, and no gap is given where it ends well below the cells' lowest transitions. The index is at 633 nm, from ε∞ in a finite field, with that spectrum's dispersion.", "check_against_measurements": {"summary": "Against measurements on dense films and bulk glasses of oxides and oxynitrides, this method's mean error, and its root-mean-square error in a change, were: density 1% low and 5% (45 cases); Young's modulus 18% low and 21% (29 cases); index 1% high and 3% (34 cases); dielectric constant κ 3% low and 37% (76 cases); Tauc gap 13% low and 23% (31 cases, and 1 with no value). Over amorphous materials of all sorts, they were 1% high and 2% for 50 bond lengths, and 1% high and 13% for 53 coordination numbers. No formation energy or thermal conductivity was compared.", "properties": {"density": {"bar": "met", "least_change_taken_as_resolved": "12%"}, "Young's modulus": {"bar": "missed, with an error in a change of 21% (23% among films), against a bar of 11% and 64% for predicting no change", "least_change_taken_as_resolved": "26%"}, "refractive index": {"bar": "missed, with an error in a change of 4.1% among films, against a bar of 3.5% and 19% for predicting no change", "least_change_taken_as_resolved": "7%"}, "dielectric constant κ": {"bar": "missed, with an error in a change of 37% (45% among films), against a bar of 15% and 90% for predicting no change", "least_change_taken_as_resolved": "57%"}, "Tauc gap": {"bar": "missed, with an error in a change of 23%, against a bar of 9% and 39% for predicting no change", "least_change_taken_as_resolved": "26%"}, "mean bond length": {"bar": "missed, with an error in a change of 2.7% among films, against a bar of 2% and 22% for predicting no change", "least_change_taken_as_resolved": "4%"}, "mean coordination number": {"bar": "missed, with an error in a change of 13% (15% among films), against a bar of 10% and 69% for predicting no change", "least_change_taken_as_resolved": "17%"}}}, "atoms_in_the_cell": {"B": 26, "La": 4, "O": 63, "Si": 9}, "density_g_per_cm3": 2.447, "youngs_modulus_gpa": 25.262, "mean_coordination": 3.667, "mean_bond_length_angstrom": 1.666, "formation_energy_ev_per_atom": -2.758, "static_dielectric_constant": 4.78, "refractive_index": 1.518, "tauc_gap_ev": 6.685, "bulk_modulus_gpa": 17.93, "shear_modulus_gpa": 9.984, "electronic_dielectric_constant": 2.279, "hse06_gap_between_levels_at_gamma_ev": 6.368, "failures": [], "structure_from_the_learned_potential": {"cubic_cell_side_angstrom": 11.21, "positions_angstrom": {"B": [[10.676, 7.139, 3.033], [2.284, 8.782, 7.028], [9.892, 8.286, 10.583], [0.063, 1.362, 10.84], [5.691, 2.019, 6.824], [2.917, 8.853, 0.969], [3.221, 6.472, 0.87], [5.118, 2.3, 4.399], [10.028, 6.614, 8.61], [11.026, 0.48, 2.353], [0.999, 0.669, 4.475], [6.694, 8.612, 2.816], [7.041, 10.974, 1.94], [6.418, 4.203, 3.403], [3.495, 5.278, 9.913], [3.791, 10.427, 7.942], [1.979, 6.4, 3.134], [7.491, 0.85, 7.919], [0.796, 3.355, 1.11], [8.76, 10.441, 6.56], [7.533, 10.364, 4.253], [7.633, 9.174, 0.376], [4.906, 9.899, 1.77], [1.86, 5.562, 5.349], [10.122, 2.726, 7.095], [11.189, 3.89, 5.316]], "La": [[5.566, 0.069, 10.212], [2.609, 2.896, 6.625], [8.609, 2.081, 4.543], [4.011, 3.126, 1.448]], "O": [[3.244, 7.704, 0.3], [4.276, 2.056, 3.444], [8.923, 8.807, 0.154], [7.022, 4.147, 8.989], [3.778, 9.915, 0.964], [0.657, 6.484, 2.87], [5.55, 4.446, 2.454], [1.115, 8.731, 6.301], [11.172, 8.466, 11.071], [9.241, 4.437, 10.389], [3.64, 5.405, 0.084], [8.401, 3.034, 1.286], [0.875, 0.85, 3.101], [5.096, 2.674, 7.868], [10.539, 8.39, 2.504], [9.905, 1.446, 10.954], [0.591, 0.362, 10.086], [9.857, 1.245, 2.397], [9.619, 7.596, 9.453], [2.137, 5.579, 6.712], [5.613, 11.075, 1.664], [9.334, 3.114, 8.145], [11.203, 3.559, 6.686], [7.077, 9.128, 4.115], [8.698, 5.649, 1.394], [2.93, 10.769, 9.034], [8.24, 10.925, 7.702], [1.887, 3.728, 1.744], [10.827, 4.052, 1.201], [7.695, 0.542, 0.92], [9.824, 1.648, 6.382], [8.238, 10.834, 5.335], [1.765, 8.962, 1.666], [6.65, 9.335, 10.739], [10.192, 3.67, 4.501], [1.931, 1.92, 8.43], [4.463, 4.696, 9.177], [7.168, 1.249, 9.13], [5.288, 8.826, 2.479], [0.237, 10.818, 4.934], [0.903, 2.214, 0.279], [7.106, 7.282, 2.63], [9.84, 9.606, 6.584], [11.01, 10.679, 1.445], [0.683, 10.93, 7.603], [1.196, 4.458, 4.885], [2.944, 6.268, 2.183], [2.302, 5.638, 9.356], [7.382, 0.16, 3.297], [5.051, 10.784, 7.997], [4.852, 1.911, 5.728], [6.299, 3.08, 4.299], [0.117, 6.501, 8.182], [6.968, 1.554, 6.77], [2.498, 7.822, 7.98], [1.742, 1.45, 5.239], [7.47, 9.541, 1.785], [9.082, 5.721, 8.168], [5.223, 2.605, 10.565], [2.402, 6.425, 4.467], [9.594, 6.566, 3.627], [3.189, 9.779, 6.871], [7.586, 4.884, 3.686]], "Si": [[1.54, 0.413, 8.783], [0.165, 10.061, 6.358], [8.63, 4.344, 8.91], [8.207, 6.16, 2.863], [5.576, 3.462, 9.26], [1.711, 6.418, 8.071], [0.194, 9.114, 1.345], [9.306, 4.306, 0.771], [8.946, 1.524, 1.025]]}}, "structure_relaxed_by_dft": {"cubic_cell_side_angstrom": 11.248, "positions_angstrom": {"B": [[10.699, 7.156, 3.025], [2.28, 8.798, 7.087], [9.931, 8.305, 10.621], [0.114, 1.361, 10.938], [5.704, 2.087, 6.829], [2.938, 8.86, 0.965], [3.223, 6.47, 0.885], [5.126, 2.323, 4.385], [10.079, 6.585, 8.662], [11.068, 0.495, 2.4], [1.035, 0.694, 4.528], [6.719, 8.647, 2.793], [7.054, 11.026, 1.923], [6.419, 4.209, 3.347], [3.513, 5.271, 9.959], [3.805, 10.482, 7.939], [1.965, 6.401, 3.15], [7.487, 0.912, 7.92], [0.802, 3.379, 1.185], [8.779, 10.538, 6.572], [7.552, 10.403, 4.246], [7.66, 9.224, 0.35], [4.919, 9.942, 1.742], [1.851, 5.554, 5.371], [10.145, 2.692, 7.103], [11.227, 3.865, 5.344]], "La": [[5.567, 0.084, 10.215], [2.61, 2.91, 6.693], [8.603, 2.104, 4.537], [3.974, 3.098, 1.446]], "O": [[3.292, 7.706, 0.314], [4.29, 2.038, 3.433], [8.943, 8.839, 0.125], [7.063, 4.14, 9.06], [3.779, 9.947, 0.952], [0.641, 6.498, 2.9], [5.524, 4.453, 2.421], [1.086, 8.78, 6.402], [11.206, 8.533, 11.114], [9.325, 4.39, 10.409], [3.602, 5.387, 0.099], [8.452, 3.04, 1.275], [0.846, 0.915, 3.167], [5.11, 2.732, 7.883], [10.59, 8.42, 2.507], [9.986, 1.431, 11.024], [0.668, 0.373, 10.185], [9.87, 1.225, 2.415], [9.674, 7.552, 9.527], [2.125, 5.574, 6.737], [5.626, 11.122, 1.625], [9.35, 3.081, 8.152], [11.244, 3.514, 6.713], [7.114, 9.157, 4.094], [8.725, 5.665, 1.348], [2.951, 10.769, 9.067], [8.234, 11.025, 7.708], [1.878, 3.77, 1.839], [10.864, 4.072, 1.222], [7.721, 0.562, 0.911], [9.838, 1.627, 6.365], [8.242, 10.881, 5.334], [1.78, 8.954, 1.654], [6.674, 9.414, 10.755], [10.213, 3.663, 4.536], [2.008, 1.92, 8.522], [4.515, 4.724, 9.244], [7.137, 1.305, 9.132], [5.311, 8.87, 2.453], [0.302, 10.862, 4.989], [0.931, 2.212, 0.379], [7.134, 7.317, 2.583], [9.873, 9.722, 6.623], [11.107, 10.728, 1.495], [0.691, 11.016, 7.668], [1.193, 4.446, 4.913], [2.922, 6.29, 2.194], [2.325, 5.61, 9.37], [7.379, 0.165, 3.291], [5.04, 10.938, 7.962], [4.859, 2.014, 5.733], [6.316, 3.087, 4.249], [0.13, 6.485, 8.23], [6.985, 1.628, 6.761], [2.507, 7.811, 8.011], [1.802, 1.462, 5.293], [7.494, 9.593, 1.763], [9.136, 5.69, 8.21], [5.202, 2.597, 10.594], [2.39, 6.416, 4.488], [9.598, 6.584, 3.591], [3.208, 9.774, 6.91], [7.593, 4.894, 3.619]], "Si": [[1.579, 0.414, 8.855], [0.173, 10.136, 6.424], [8.674, 4.313, 8.943], [8.22, 6.181, 2.814], [5.602, 3.466, 9.3], [1.72, 6.407, 8.106], [0.21, 9.157, 1.359], [9.355, 4.315, 0.757], [8.988, 1.524, 1.028]]}}, "run_times": ["melt and quench on the learned potential PET-MAD-S 1.6 (with VASP's single points, to correct its pressure), 6 runs (102 atoms): 6,392 to 7,570 s each on 4 vCPUs (AMD EPYC).", "r²SCAN+rVV10 relaxation in VASP, 6 runs (102 atoms): 527 to 1,559 s each on 16 vCPUs (AMD EPYC).", "r²SCAN response to a field in VASP, 4 runs (102 atoms): 1,150 to 2,785 s each on 16 vCPUs (AMD EPYC, Intel Xeon).", "r²SCAN+rVV10 force constants in VASP, 4 runs (102 atoms): 603 to 876 s each on 16 vCPUs (AMD EPYC).", "r²SCAN+rVV10 elastic constants in VASP, 5 runs (102 atoms): 820 to 1,484 s each on 16 vCPUs (AMD EPYC, Intel Xeon).", "HSE06 levels in VASP, 4 runs (102 atoms): 175 to 253 s each on 16 vCPUs (AMD EPYC).", "r²SCAN optical spectrum in VASP, 4 runs (102 atoms): 519 to 859 s each on 16 vCPUs (AMD EPYC, Intel Xeon).", "r²SCAN+rVV10 elastic constants in VASP, with no result: 474 s on 16 vCPUs (AMD EPYC)."]}